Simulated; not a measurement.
{"formula": "RbNa2MnI6", "space_group": "P1", "property": "magnetic ground state among collinear orders", "method": {"name": "r²SCAN+U+rVV10 (U = 1.7 eV on Mn)", "program": "dft", "known_error": "On oxides and halides with a U in our tests, it told rightly whether a magnet has a net moment or is an antiferromagnet in 158 of 184, missed measured ordered moments by 0.3 μB on average, and gave an order to 10 of 11 that really have none. Its competing phases and elements may have used any of our builds. Put on one zero, their energies agreed within 0.13 meV per atom in nine of ten, but about one magnetic run in fifty ended in another state."}, "notes": ["The moments are spins alone, and a site's is that within a sphere whose radius is about 0.4 of its atom's shortest bond.", "A label such as I1 counts that element's sites, in the structure's order.", "The values with spin–orbit coupling rest on a further run, with no atom moved and the spins started along c. All the others leave it out.", "The polarisation is averaged over about 0.1 eV."], "caution": "Some of these results are doubtful; see the notes after them.", "values": {"magnetic_order": "ferromagnetic", "kind_of_order_is_decided_in_this_method": false, "net_moment_μB_per_formula_unit": 4.0, "magnetisation_T": 0.12, "site_moments_μB": {"Mn": 4.29, "I1": -0.03, "I2": -0.1, "I3": -0.05, "I4": -0.04, "I5": -0.11, "I6": -0.05}, "spin_polarisation_at_fermi_level_percent": 95, "whole_band_gap_of_the_insulating_spin_eV": 3.2, "with_spin_orbit": {"sizes_of_spin_moments_μB": {"Mn": 4.31}, "net_spin_moment_μB_per_formula_unit": 4.08}, "without_it_on_the_same_k_points": {"sizes_of_spin_moments_μB": {"Mn": 4.29}, "net_spin_moment_μB_per_formula_unit": 4.0}, "list_of_orders": [{"order": "parallel spins", "energy_meV_per_magnetic_atom": 0}, {"order": "spins opposed in none of the Mn–Mn pairs at 7.52 Å, all at 7.76 Å and none at 7.79 Å", "energy_meV_per_magnetic_atom": 3.6}, {"order": "spins opposed in none of the Mn–Mn pairs at 7.52 Å, none at 7.76 Å and all at 7.79 Å", "energy_meV_per_magnetic_atom": 3.9}, {"order": "spins opposed in all of the Mn–Mn pairs at 7.52 Å, all at 7.76 Å and all at 7.79 Å", "energy_meV_per_magnetic_atom": 4.6}]}, "structure": {"cell": {"a": 7.523, "b": 7.757, "c": 7.79, "alpha": 68.86, "beta": 68.56, "gamma": 74.14}, "sites": [["Rb", "1a", 0, 0, 0], ["Na", "1a", 0.2367, 0.1904, 0.3341], ["Na", "1a", 0.6201, 0.6582, 0.9399], ["Mn", "1a", 0.1597, 0.6098, 0.621], ["I", "1a", 0.0242, 0.5047, 0.024], ["I", "1a", 0.3986, 0.8161, 0.6248], ["I", "1a", 0.4656, 0.4319, 0.3871], ["I", "1a", 0.4963, 0.05, 0.9951], ["I", "1a", 0.9095, 0.4147, 0.6179], ["I", "1a", 0.915, 0.9369, 0.5053]], "relaxed_in": "r²SCAN+U+rVV10 (U = 1.7 eV on Mn)", "starting_structure": "a calculated one from the Alexandria database"}, "ground_state": {"method": "r²SCAN+U+rVV10", "program": "dft", "energy_above_hull_meV_per_atom": 112}, "notes_on_the_results": {"notes": ["By their coarse meshes of k-points, the list's energies can be several meV off.", "The magnetic order is undecided, since the lowest states are too close to rank with confidence. One of them has opposed spins and no net moment, and the values are for another.", "This is the lowest state found from eight collinear starts. The list's distances and energies, per Mn, are from rougher runs with fewer k-points, on the structure relaxed from parallel spins. With the full k-points, and relaxed only where that promised a gain, the best other state lies 3.8 meV per Mn higher. The gap depends on the order: in r²SCAN+U+rVV10 and on the same k-points, another state, with opposed spins and no net moment, has a gap of 0.24 eV. The list leaves out further states, from +4.7 up.", "The electrons with a U may settle in several states, and this is the lowest that a search found in this cell.", "It is a half-metal, with its gap in the minority spin.", "The crystal comes out as a metal with its U, which suits insulators: a U favours moments, and an order of charges or orbitals that would open a gap can be missed.", "Spin–orbit coupling takes the ground state's density of states at the Fermi level from 0.05 to 0.12 per eV per atom."]}}